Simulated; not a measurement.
{"film": "amorphous Ga–Zn oxide (Ga:Zn = 1:5)", "defect": "two H in an oxygen vacancy", "method": "Plane-wave PAW DFT in VASP 6.6.1, with the potentials In_d, Ga_d_GW, Zn, O and H, at 450 eV, in a periodic amorphous cell of about 72 metal atoms, made self-consistent at the one k-point (¼, ¼, ¼). Each run begins with a rough one in PBEsol, which in a charged cell gives a BRMIX warning, as it starts from neutral atoms. Every run is a single point at a structure that r²SCAN relaxed in our DFT code, in a cell that a learned potential had quenched. A defect's structure is a minimum from a search about one site. It needn't be the lowest there, nor its charge the stable one. The cell has one defect for about 100 O, and a uniform background cancels any charge. Its O are matched to the perfect film's by the least movement, which also names any vacant site, and a distance from the defect is from the nearest of that site and its H. r²SCAN and LAK are meta-GGAs, and HSE06 is a screened hybrid. A shift is a core electron's binding energy, as XPS sees it, less its element's mean in the perfect cell. An initial-state shift has no hole, and is that of the depth of r²SCAN's 1s level, for the metals too. A shift with the hole comes from the cost in total energy of taking an electron from one atom's O 1s, In 3d, Ga 2p or Zn 2p shell and out of the cell, while the valence electrons relax, without spin, and the atoms and the other core electrons are held. That cost less the 1s level's depth is set against its mean over eight O, or two atoms of that metal, drawn at random from the perfect cell, and the difference is added to the initial-state shift. A defect's cell is aligned with the perfect one on the levels of the half of the atoms that lie furthest from the defect. The atoms described are any hydroxyl's O, the nearest metal to any H on metal and, where electrons are trapped, the nearby metal or pair of metals whose spheres gain most s electrons in r²SCAN. Beside an H, those must also match the metals that hold the electrons in our DFT code. If that leaves no O or no metal, the most changed one is added, which is that within 4 Å whose 1s level the defect moves most, up or down. In, Ga and Zn count as bonded to O within 2.65, 2.35 and 2.5 Å, and to H within 2.45, 2.2 and 2.25, and H to O within 1.3.", "film's_making": "The film is modelled by 7 cubic, periodic and stoichiometric cells of 150 atoms, with no surface and no hydrogen of their own. A learned potential cooled each from a melt, at 30 K/ps from 1,900 to 700 K, at no pressure. Most compositions were cooled more slowly, but those like this one then tend to crystallise. 1 more of this film's cells was dropped for beginning to crystallise. r²SCAN relaxed the cells to zero pressure, though a cube keeps a shear stress of about 1 GPa, and aged them: it put a vacancy (neutral, and +2) or a proton at each O, or a hydride beside each metal atom, relaxed, undid that and relaxed again, and kept any form that was over 0.04 eV lower with no O–O or metal–metal bond. A wider search can still find lower ones. A sputtered or ALD film isn't made so, and its structure may differ.", "known_errors": "An initial-state shift can have the wrong sign beside a defect: in our first 450 or so defects, r²SCAN's hole added 0.4 to 1.0 eV at a hydroxyl, and took 0.3 to 1.0 eV from a metal with trapped electrons, 0.2 ± 0.1 from a hydride's metal and 0.1 ± 0.2 from an O beside a vacancy. Beside a charged defect that was alone, with no free carriers, the shifts would be roughly 0.2 eV higher for each positive charge and lower for each negative one, which can be 100% of them, and that isn't added. The few drawn atoms leave the zero of the shifts with a hole unsure by about 0.04 eV, or 8% of a shift of 0.5 eV. In five defects' cells, a cutoff of 600 eV or four k-points moved r²SCAN's shifts by at most 0.01 eV, or 2% of their mean size. Between gases, such shifts were within about 5% of those of PySCF with all electrons, though each metal had only two or three gases. No larger cell was tried, and no second code has repeated a film.", "lab_check": "Against hydroxyls' measured O 1s shifts in eight crystalline hydroxides and oxyhydroxides, r²SCAN's were 14% (0.16 eV) off on average, mostly too small, which passes our bar of 25%. LAK's and HSE06's were 12% off. In amorphous InGaZnO₄, ZnGa₂O₄ and ZnAl₂O₄, seven separations of O 1s from a metal's line, less the same in that metal's own oxide, were 92% (0.23 eV) off in r²SCAN, which misses that bar, though the sources themselves scatter by 0.1 to 0.3 eV. The shifts of metal–metal bonds in GaSe and InSe had the right sign and were 33% too small, but are too few for a test. No shift at a vacancy or a hydride was checked.", "series": "XPS shifts: pairs of H in oxygen vacancies in amorphous Ga–Zn oxide (Ga:Zn = 1:5)", "cell": {"name": "cell 5, site 117", "atoms_with_no_defect": "Ga12 Zn60 O78", "side_Å": 12.34, "film's_density_g/cm³": 5.27}, "charge": "0", "hydrogen_is": "two H on metals", "metals_about_the_vacant_site_in_the_perfect_film": "Zn4", "atoms_within_4_Å_of_the_defect_or_described_below,_by_their_numbers_in_this_cell,_xyz_in_Å": "the vacant site: 1.08 -0.11 -0.36; H 149: 0.00 0.00 0.00; H 150: 2.30 0.82 0.20; Zn 19: 0.55 0.48 1.46; Zn 60: 2.57 2.44 0.55; Zn 44: 3.03 0.19 -1.21; Zn 58: -1.69 0.52 -0.09; Zn 52: 1.40 -2.37 -0.94; O 94: -1.24 0.27 -2.24; O 122: 1.40 2.27 2.14; O 109: -1.29 1.37 1.88; O 137: 4.80 0.05 -0.40; O 79: 2.88 -1.57 -1.90; O 72: 2.32 1.44 -2.54; Zn 56: 0.33 1.24 -2.75; Zn 39: -1.67 -2.46 -0.44; O 95: -0.84 -2.69 1.24; O 96: 4.50 2.81 1.07; O 117: 0.90 -0.76 2.89; O 90: -2.98 -0.94 -0.16; O 134: 1.98 -3.00 0.82; O 82: -0.24 -2.66 -1.89; Ga 8: 5.50 1.23 0.90; O 107: 2.38 4.03 -0.55; O 148: -2.53 2.26 -0.60; Zn 31: -1.08 -1.77 2.81; Zn 53: 2.35 -1.94 2.40; Zn 47: -1.14 -1.48 -3.16; O 140: 0.01 3.10 -2.06; Zn 67: 1.94 3.55 -2.39; Zn 23: -0.46 3.06 2.22; Zn 30: -1.17 3.74 -0.70; Ga 1: 2.33 2.81 3.66", "about_this_form": ["The film doesn't go back once this defect is undone, so its changes include a lasting rearrangement."], "atoms": [{"line": "O 1s of atom 95", "is": "the most changed O within 4 Å", "neighbours_(and_how_many_O_each_metal_has)": "Zn at 1.84 Å (4 O), Zn at 1.88 Å (4 O), Zn at 1.89 Å (4 O)", "from_the_defect_Å": 3.08, "in_the_perfect_film": "Zn at 1.86 Å (4 O), Zn at 1.93 Å (4 O), Zn at 1.96 Å (4 O), Zn at 2.16 Å (4 O)", "moved_from_there_Å": 0.34, "initial-state_shift_in_r²SCAN_eV": -0.86, "of_which_the_change_from_the_perfect_film_eV": -0.77, "shift_with_the_hole_eV": {"r²SCAN": -0.84, "LAK": -0.84, "HSE06": -0.91}}, {"line": "Zn 2p of atom 19", "is": "the nearest metal to an H on metal", "neighbours": "O at 1.93, 2.08 and 2.09 Å; H at 1.63 and 2.19 Å; nearest metal Zn at 2.72 Å", "from_the_defect_Å": 1.63, "in_the_perfect_film": "O at 1.90, 1.93, 1.99 and 2.12 Å; nearest metal Zn at 2.87 Å", "moved_from_there_Å": 0.28, "initial-state_shift_in_r²SCAN_eV": 0.94, "of_which_the_change_from_the_perfect_film_eV": 0.53, "shift_with_the_hole_eV": {"r²SCAN": 0.6, "LAK": 0.61, "HSE06": 0.63}}, {"line": "Zn 2p of atom 60", "is": "the nearest metal to an H on metal", "neighbours": "O at 1.94, 1.98 and 2.03 Å; H at 1.68 Å; nearest metal Zn at 2.90 Å", "from_the_defect_Å": 1.68, "in_the_perfect_film": "O at 1.92, 1.94, 1.98 and 2.13 Å; nearest metal Zn at 2.76 Å", "moved_from_there_Å": 0.26, "initial-state_shift_in_r²SCAN_eV": 0.92, "of_which_the_change_from_the_perfect_film_eV": 0.64, "shift_with_the_hole_eV": {"r²SCAN": 0.66, "LAK": 0.66, "HSE06": 0.7}}], "other_atoms_within_4_Å": {"columns": "the atom (and its neighbours), its distance from the defect in Å, its initial-state shift in r²SCAN, and the change in that from the perfect film, in eV", "rows": ["Zn 44 (3 O and 1 H, was 4 O) 1.71 0.56 0.84", "Zn 58 (4 O and 1 H, was 4 O) 1.77 0.28 -0.27", "Zn 52 (4 O) 2.36 0.26 0.12", "O 94 (Zn4) 2.57 -0.18 -0.21", "O 122 (GaZn3) 2.58 0.46 -0.18", "O 109 (GaZn3) 2.66 0.10 -0.72", "O 137 (Ga2Zn2, was GaZn2) 2.68 0.27 0.52", "O 79 (GaZn2) 2.78 -0.27 -0.07", "O 72 (GaZn3) 2.81 0.33 0.30", "Zn 56 (4 O) 2.85 0.28 0.24", "Zn 39 (4 O) 3.00 -0.34 -0.37", "O 96 (GaZn3) 3.09 0.71 0.52", "O 117 (Zn4) 3.12 0.51 -0.03", "O 90 (Zn4) 3.13 -0.07 -0.28", "O 134 (Zn4) 3.24 0.12 0.12", "O 82 (Zn4) 3.26 0.06 0.03", "Ga 8 (4 O) 3.29 0.26 0.11", "O 107 (Zn4) 3.30 0.36 0.28", "O 148 (GaZn3) 3.45 0.17 -0.16", "Zn 31 (4 O) 3.49 0.07 -0.30", "Zn 53 (3 O) 3.53 0.90 0.09", "Zn 47 (4 O) 3.67 -0.10 -0.27", "O 140 (Zn4) 3.72 -0.62 -0.05", "Zn 67 (5 O) 3.78 -0.17 0.21", "Zn 23 (4 O) 3.81 -0.01 -0.32", "Zn 30 (4 O) 3.98 -0.42 -0.10", "Ga 1 (4 O) 3.99 0.15 0.11"]}, "initial-state_shifts_in_r²SCAN_of_the_cell's_77_O": {"mean_change_from_the_perfect_film_of_the_15_within_4_Å_eV": -0.05, "greatest_eV": {"here": 0.71, "at_the_same_sites_in_the_perfect_film": 0.86}, "number_over_+0.8_eV": {"here": 0, "at_the_same_sites_in_the_perfect_film": 2}}, "mean_seconds_for_one_hole_on_16_vCPUs,_with_the_last_two_starting_from_r²SCAN's_orbitals": {"the start in PBEsol": 203, "r²SCAN": 227, "LAK": 277, "HSE06": 2451}, "run_times": ["r²SCAN ground state, with core levels and field gradients, in VASP, 2 runs (150 to 151 atoms): 385 to 395 s each on 16 vCPUs (AMD EPYC).", "single points with a core hole in r²SCAN, then LAK, then HSE06, in VASP, 3 runs (151 atoms): 2,449 to 3,699 s each on 16 vCPUs (AMD EPYC, Intel Xeon).", "LAK ground state, with core levels and field gradients, in VASP (151 atoms): 363 s on 16 vCPUs (AMD EPYC).", "HSE06 ground state, with core levels and field gradients, in VASP (151 atoms): 2,636 s on 16 vCPUs (AMD EPYC)."]}